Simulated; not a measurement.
{"material": "amorphous Ge₁₅P₁₂Se₇₃", "nominal_atomic_percent": {"Ge": 15.0, "P": 12.0, "Se": 73.0}, "how_its_cells_were_made": "A learned potential (a NEP) cooled 6 melts of about 100 atoms (starting temperature 1200 K) at 0.7 K/ps, under 0.3 GPa, and another, PET-MAD, annealed them. VASP, in r²SCAN+rVV10 without spin, then relaxed each glass's atoms and volume at 0 K. The melts were cooled under a load, which was chosen to bring six trial glasses near their measured densities. So fast a quench leaves more disorder than a real glass has, and the composition may really crystallise or unmix.", "cell": "Number 1 of 6. One cell's values scatter about the glass's.", "atoms_in_the_cell": {"Ge": 15, "P": 12, "Se": 73}, "structure": {"method": "A learned potential's quench, last relaxed in r²SCAN+rVV10 by our DFT code.", "cubic_cell_side_angstrom": 14.402, "positions_angstrom": {"Ge": [[13.41, 3.72, 11.04], [11.62, 7.6, 1.29], [3.49, 14.17, 9.01], [7.56, 3.41, 13.32], [2.29, 11.43, 7.14], [9.23, 2.28, 6.03], [7.13, 8.2, 8.45], [12.26, 13.84, 2.92], [1.84, 2.47, 7.13], [13.46, 8.69, 12.73], [0.01, 13.43, 0.28], [11.61, 9.68, 10.51], [6.76, 1.46, 8.52], [3.28, 10.67, 3.96], [9.71, 10.67, 7.77]], "P": [[2.7, 2.76, 4.1], [8.22, 0.42, 11.84], [7.64, 9.25, 2.29], [2.94, 14.04, 12.74], [4.91, 5.39, 8.73], [3.09, 3.82, 0.5], [11.09, 2.92, 9.14], [9.32, 2.79, 10.51], [10.47, 13.23, 5.88], [0.22, 5.0, 14.18], [2.91, 12.64, 1.37], [9.84, 5.12, 4.77]], "Se": [[7.05, 1.36, 6.13], [11.13, 8.35, 3.57], [10.1, 8.69, 14.19], [4.49, 13.24, 14.25], [1.35, 3.74, 10.76], [9.92, 3.08, 3.84], [1.17, 0.05, 8.77], [7.34, 10.09, 4.17], [10.87, 0.79, 6.94], [2.6, 9.29, 2.1], [13.83, 8.22, 0.63], [1.2, 2.89, 14.06], [6.34, 1.76, 12.15], [5.99, 9.7, 11.59], [4.61, 9.56, 5.61], [11.7, 7.53, 11.61], [7.87, 6.92, 2.07], [12.63, 4.37, 13.17], [1.21, 12.46, 12.84], [7.54, 0.77, 1.43], [8.55, 13.29, 0.51], [5.72, 6.32, 10.7], [4.32, 12.69, 7.36], [12.46, 1.62, 10.42], [4.48, 2.18, 1.29], [4.16, 13.11, 11.04], [13.88, 14.29, 4.59], [13.76, 4.96, 1.94], [13.74, 2.96, 6.61], [0.8, 12.05, 8.87], [0.91, 7.85, 11.49], [7.69, 3.59, 9.13], [11.98, 11.03, 7.16], [8.92, 2.5, 0.61], [13.05, 11.96, 1.66], [4.52, 8.07, 1.61], [12.34, 1.41, 1.53], [6.13, 9.56, 0.63], [4.13, 4.49, 12.98], [9.37, 4.44, 12.06], [9.23, 4.56, 6.89], [12.68, 9.14, 8.47], [11.43, 5.23, 1.46], [5.87, 6.65, 7.11], [9.94, 13.72, 3.72], [1.32, 5.05, 8.76], [4.93, 3.02, 3.41], [7.91, 6.21, 4.28], [4.41, 1.93, 8.77], [8.49, 12.42, 6.68], [4.45, 12.55, 3.04], [9.51, 10.24, 1.46], [2.71, 8.02, 13.01], [7.95, 6.87, 10.22], [2.83, 4.31, 5.76], [5.94, 10.12, 9.25], [3.01, 6.54, 9.36], [7.9, 14.07, 9.67], [12.77, 0.5, 13.81], [9.57, 10.81, 10.15], [2.88, 9.14, 7.19], [8.99, 8.55, 7.03], [2.53, 5.38, 1.83], [2.57, 0.89, 5.38], [12.2, 4.9, 9.35], [6.1, 5.17, 14.05], [1.31, 11.54, 4.95], [13.7, 2.26, 4.41], [1.64, 0.14, 1.61], [7.53, 12.84, 12.83], [3.82, 10.02, 12.43], [11.72, 6.42, 4.77], [12.77, 10.9, 12.18]]}}, "density": {"method": "The volume that VASP's r²SCAN+rVV10 gave after the learned potential's quench.", "known_error": "It was about 4% under the measured density in 32 chalcogenide glasses and films.", "g_per_cm3": 4.02}, "thermal_conductivity": {"method": "Calculated by the harmonic theory of Allen and Feldman, in r²SCAN+rVV10 without spin, by our plane-wave PAW DFT code. That relaxed the cell's atoms again at its volume, to 0.003 eV/Å, and found its force constants by perturbation theory, at 300 eV and Γ. They were interpolated to 4×4×4 wavevectors, with the long-ranged forces of the Born charges. A mode's diffusivity sums its couplings to the others by the heat flux, and we gave that sum's delta function a Gaussian's standard deviation of 0.4 meV, which is four spacings of the lower half of the modes. The modes have Bose–Einstein statistics, and the structure is frozen at every temperature. Anharmonicity, the long free paths of sound waves, any electrons' heat and a film's interfaces are left out.", "known_error": "It usually reads low, and it failed its check on changes. For about 35 chalcogenide glasses and films at room temperature, it gave a median of about 0.75 of the measured value, and 0.6 to 1.15 for eight in ten. Most bulk selenides read about 0.7, as did Ge₂Sb₂Te₅, the best-measured film, while one laboratory's films and two Te-rich glasses mostly read high. It followed the changes among bulk Ge–Ga–Se glasses, but among like tellurides it did worse than assuming none. Other temperatures are unchecked, and many such glasses soften or crystallise below 600 K.", "at_300_k_w_per_m_k": 0.14, "along_x_y_and_z_at_300_k_w_per_m_k": [0.136, 0.118, 0.165], "by_temperature_w_per_m_k": {"100 K": 0.127, "150 K": 0.134, "200 K": 0.137, "250 K": 0.139, "300 K": 0.14, "400 K": 0.141, "500 K": 0.141, "600 K": 0.141}}, "dielectric_response": {"method": "Perturbation theory in r²SCAN+rVV10 by our DFT code, on one shifted k-point, with the ions' part from the harmonic modes at Γ. One soft mode can dominate that part in a cell.", "known_error": "These weren't checked against measurements, and defect levels in a quenched cell's gap can inflate them. In 99 chalcogenide cells the electronic constant was a median 6% above that of a method in VASP, and the static one 9%.", "electronic_dielectric_constant": 7.12, "static_dielectric_constant": 9.87, "mean_born_charges_e": {"Ge": 2.32, "P": 1.42, "Se": -0.71}}, "run_times": ["r²SCAN+rVV10 relaxation, perturbation theory with a field and Allen–Feldman sums in our DFT code (100 atoms): 1,152 s on 16 vCPUs (AMD EPYC)."]}